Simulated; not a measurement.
{"formula": "Li2AlO(BO3)", "space_group": "P2_1/c", "property": "Seebeck coefficient against doping and temperature", "of": {"carriers": "electrons"}, "method": {"name": "Boltzmann equation at a constant relaxation time, on HSE06's bands with spin–orbit coupling, as our own script fitted them to its levels and r²SCAN's", "program": "The DFT code and BoltzTraP2 26.3.1", "known_error": "In our only tests with gaps over 1 eV in r²SCAN, on three oxides and TiCoSb, whose gaps reach 2.2 eV, it fell short of all 14 measured coefficients, typically by a third. Our checks add no k-points between the lines that a note describes, so a value can occasionally be off by several times what they show, above all where many bands cross near an edge, as in a supercell."}, "notes": ["Each mass is that of one parabolic band with as many electrons and the same conductivity or Seebeck coefficient.", "The values without an axis are for grains of all orientations side by side. In so low a symmetry the axes are the conductivity's principal ones, which are found anew at each doping and temperature.", "While one sign of carrier conducts, the coefficient depends on how the relaxation time changes with energy, and not on its length. The second set of values has scattering in proportion to the density of states, which in doped crystals missed measurements by more, nearly always falling short, and sometimes had the wrong sign.", "The highest power factor is sought among the dopings of 10¹⁷ to 10²¹ per cm³ that give the coefficient the carriers' own sign, and leave the Fermi level within 0.5 eV of the gap.", "Doping only moves the Fermi level in the static crystal's bands, which is crude at 10²¹ per cm³. Phonon drag and polarons are left out, and whether the crystal can be so doped or so heated isn't calculated.", "The remaining notes are on the crystal's structure and ground state.", "The gap in r²SCAN is typically 20 to 30% too narrow, by our tests."], "caution": "Some of these results are doubtful; see the notes after them.", "structure": {"cell": {"a": 6.282, "b": 5.049, "c": 10.27, "beta": 95.79}, "sites": [["Li", "4e", 0.1061, 0.1368, 0.2882], ["Li", "4e", 0.2257, 0.1714, 0.5721], ["Al", "4e", 0.4988, 0.6489, 0.658], ["B", "4e", 0.2013, 0.6773, 0.4409], ["O", "4e", 0.0505, 0.7022, 0.8598], ["O", "4e", 0.2642, 0.087, 0.9206], ["O", "4e", 0.3026, 0.6942, 0.0495], ["O", "4e", 0.3992, 0.1441, 0.2157]], "relaxed_in": "r²SCAN", "starting_structure": "a measured one from the Crystallography Open Database"}, "values": {"net_doping_per_cm3": [1e+18, 1e+19, 1e+20, 1e+21], "seebeck_coefficient_microvolt_per_K": {"300 K": [-421, -229, -77, null], "600 K": [-512, -316, -137, null], "900 K": [-565, -368, -181, null]}, "seebeck_coefficient_with_scattering_by_density_of_states_microvolt_per_K": {"300 K": [-377, -188, -52, null], "600 K": [-465, -270, -100, null], "900 K": [-516, -320, -138, null]}, "seebeck_coefficient_by_axis_microvolt_per_K": {"best conducting": {"300 K": [-422, -230, -78, null], "600 K": [-512, -316, -138, null], "900 K": [-566, -369, -182, null]}, "second": {"300 K": [-421, -229, -77, null], "600 K": [-511, -315, -137, null], "900 K": [-565, -367, -181, null]}, "third": {"300 K": [-421, -229, -77, null], "600 K": [-511, -315, -137, null], "900 K": [-564, -367, -180, null]}}, "conductivity_over_relaxation_time_1e18_per_ohm_m_s": {"300 K": [0.049, 0.49, 4.7, null], "600 K": [0.048, 0.48, 4.7, null], "900 K": [0.047, 0.46, 4.6, null]}, "conductivity_over_relaxation_time_by_axis_1e18_per_ohm_m_s": {"best conducting": {"300 K": [0.056, 0.56, 5.4, null], "600 K": [0.055, 0.55, 5.4, null], "900 K": [0.054, 0.54, 5.3, null]}, "second": {"300 K": [0.047, 0.47, 4.6, null], "600 K": [0.046, 0.46, 4.5, null], "900 K": [0.045, 0.45, 4.4, null]}, "third": {"300 K": [0.044, 0.43, 4.2, null], "600 K": [0.042, 0.42, 4.1, null], "900 K": [0.041, 0.41, 4.0, null]}}, "fermi_level_above_the_conduction_band_bottom_eV": {"300 K": [-0.06, 0.01, 0.13, null], "600 K": [-0.18, -0.05, 0.11, null], "900 K": [-0.32, -0.13, 0.08, null]}, "conductivity_mass_in_electron_masses": {"300 K": [0.58, 0.58, 0.6, null], "600 K": [0.59, 0.59, 0.6, null], "900 K": [0.6, 0.61, 0.62, null]}, "seebeck_mass_in_electron_masses": {"300 K": [0.57, 0.57, 0.58, null], "600 K": [0.58, 0.58, 0.58, null], "900 K": [0.58, 0.58, 0.58, null]}, "highest_power_factor_over_relaxation_time_1e10_W_per_m_K2_s": {"300 K": 3.2, "600 K": 8.8, "900 K": 16}, "doping_at_that_power_factor_per_cm3": {"300 K": 4e+19, "600 K": 1e+20, "900 K": 2e+20}, "seebeck_coefficient_at_that_power_factor_microvolt_per_K": {"300 K": -131, "600 K": -132, "900 K": -135}, "gap_of_these_bands_eV": 6.84}, "ground_state": {"method": "r²SCAN", "program": "dft", "energy_above_hull_meV_per_atom": 13, "magnetic_order": "none"}, "notes_on_the_results": {"notes": ["The bands are r²SCAN's, corrected by a fit to HSE06's own levels at 36 k-points. Near the edges the fit misses a point that is left out of it by about 2 meV, on average.", "The bands have a gap of 6.84 eV, against a gap of 5.67 eV in r²SCAN with spin–orbit coupling.", "Within 0.3 eV of their bottom, the conduction bands have minima at Γ (one valley).", "The sums count the calculated bands' states within 1.2 eV of the band edges, with BoltzTraP2's limit on the Fermi function's argument (fd._FD_XMAX) set to 60. For the second set, our script finds the mean squared velocity at each energy in bins of 0.005 meV, on up to eight randomly shifted k-meshes.", "BoltzTraP2 interpolated the bands from 476 k-points that symmetry leaves distinct, and misses further points near the edges by about 1 meV. The crystal's lattice planes lie up to 10.2 Å apart, so each k-point near a band edge was put on a line of 12 across the zone, at right angles to those planes. As a check, the sums were repeated with lines of half as many, and with a Fourier series that is smoother from one line to the next, each time with other random shifts. That changes the given tables of Seebeck coefficients and conductivities by 5% or less, with a coefficient's size taken as at least 86 μV/K and at most 500.", "A null Seebeck coefficient at one doping is where the Fermi level would lie over 0.5 eV beyond the gap, which wasn't calculated."]}, "run_times": {"this_property": ["r²SCAN+SOC single point with band energies, 7 runs (32 atoms, 32 k-points): from 13 s (bands at 5 k-points) to 43 s (bands at 67 k-points) on 16 vCPUs (AMD EPYC), summing to 2.8 min.", "Gaussian-process model of a hybrid's correction to the bands, 3 runs: 1 to 2 s each on 4 vCPUs (Intel Xeon), summing to 5 s.", "HSE06+SOC single point with band energies, 2 runs (32 atoms, 12 k-points, light settings): 2.2 min (bands at 12 k-points) and 3.5 min (bands at 18 k-points) on 16 vCPUs.", "r²SCAN+SOC single point with band energies, 3 runs (32 atoms, 32 k-points, bands at 95 k-points): 50 to 82 s each on 16 vCPUs (Intel Xeon), summing to 3.0 min.", "BoltzTraP2, band interpolation and Boltzmann transport, 3 runs (32 atoms, 18 bands): from 22 s (308 irreducible k-points) to 23 s (476 irreducible k-points) on 4 vCPUs (AMD EPYC), summing to 68 s.", "BoltzTraP2, band interpolation and search for valleys (32 atoms, 18 bands, 197 irreducible k-points): 3 s on 4 vCPUs (AMD EPYC).", "Together these used 3.2 vCPU-hours."]}}